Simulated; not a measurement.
{"formula": "FeSe2", "space_group": "Cmce", "property": "relaxed structure and formation energy", "method": {"name": "r²SCAN+rVV10", "program": "dft", "known_error": "On layered crystals in our tests, it missed measured formation enthalpies by 0.08 eV per atom and volumes by 1.9% on average. Its competing phases and elements may have used any of our builds. Put on one zero, their energies agreed within 0.13 meV per atom in nine of ten, but about one magnetic run in fifty ended in another state."}, "notes": ["A learned potential took the relaxation's first steps, and DFT finished it. No distortion of lower symmetry was looked for, except any that an order of spins or orbitals brings, so the crystal may be unstable against one.", "The hull is built from a list of measured and predicted phases of these elements, in the same method. Most of those were relaxed by a learned potential and then loosely by DFT, which in a few left the potential's cell as it was.", "In our tests the cohesive energies of 22 transition metals missed by 0.4 eV per atom on average, and a compound carries its elements' errors in proportion.", "The states at the Fermi level are averaged over about 0.1 eV.", "The formation energy is relative to ferromagnetic bcc Fe and trigonal Se.", "Without a U, r²SCAN+rVV10 can turn an insulating sulfide or selenide with moments into a metal, as r²SCAN did GaV₄S₈ in our tests, though most such metals had no gap in HSE06 either.", "r²SCAN+rVV10 can give a metal moments that are too large, or that the real one lacks, and can choose the wrong order."], "caution": "Some of these results are doubtful; see the notes after them.", "structure": {"cell": {"a": 3.544, "b": 5.817, "c": 11.546}, "sites": [["Fe", "4a", 0, 0, 0], ["Se", "8f", 0, 0.1602, 0.3814]], "relaxed_in": "r²SCAN+rVV10", "before_relaxation": {"source": "a calculated one from the Alexandria database", "space_group": "Pnma", "cell": {"a": 5.572, "b": 3.402, "c": 12.593}, "sites": [["Fe", "4c", 0.1983, 0.25, 0.0021], ["Se", "4c", 0.0883, 0.25, 0.4056], ["Se", "4c", 0.4096, 0.25, 0.6258]]}}, "values": {"formation_energy_eV_per_atom": -0.242, "energy_above_hull_meV_per_atom": 100, "cohesive_energy_eV_per_atom": 3.68, "band_gap_eV": 0.0, "states_at_fermi_level_per_eV_per_atom": 0.62, "unenhanced_sommerfeld_coefficient_mJ_per_K2_per_mol_of_atoms": 1.45, "density_g_per_cm3": 5.97, "volume_Å3_per_atom": 19.83, "magnetic_order": "antiferromagnetic", "kind_of_order_is_decided_in_this_method": false, "net_moment_μB_per_formula_unit": 0.0, "dimensions_of_bonding": 2, "is_polar": false, "nearest_neighbours_Å": {"Fe–Se": 2.4}, "neighbours": {"Fe": "6 Se (2 at 2.40 and 4 at 2.43 Å) [FeSe₆ octahedron, angles 86 to 94°]", "Se": "3 Fe (1 at 2.40 and 2 at 2.43 Å)"}, "shortest_distances_of_other_pairs_Å": {"Fe–Fe": 3.41}, "lowest_mixture_of_other_formulas": [{"formula": "Fe4Se5", "space_group": "P4/n", "share_of_atoms": 0.75, "formation_energy_eV_per_atom": -0.396, "structure_is_from": "our own calculations"}, {"formula": "Se", "share_of_atoms": 0.25}], "energy_above_that_mixture_meV_per_atom": 56}, "measured": ["Measured on FeSe2 (Pnnm): band gap 0.9 eV.", "Measured on FeSe2 (Pnnm): density 7.134 g/cm³ (300 K).", "Measured on FeSe2 (ferroselite, Pnnm): density 7.134 g/cm³ (298 K, X-ray cell volume).", "Measured on FeSe2 (Pnnm): formation enthalpy -108.7 kJ/mol, or -0.37553 eV/atom (298 K).", "Measured on FeSe2 (phase not stated): formation enthalpy -108.7 kJ/mol (298.15 K, derived from measured decomposition enthalpy at 857 K, decomposition calorimetry).", "Measured on FeSe2 (Pnnm): formation enthalpy -109 kJ/mol (give or take 0.052, at 298 K).", "Measured on FeSe2 (Pnnm): volume 16.58 Å³/atom (diffraction).", "Measured on FeSe2 (Pnnm): volume 16.48 Å³/atom (50 K, diffraction).", "Measured on FeSe2 (Pnnm): volume 16.61 Å³/atom (diffraction)."], "notes_on_the_results": {"notes": ["The crystal's relaxation began in space group Pnma with 12 atoms in the primitive cell, and ended within 0.03 Å of the higher symmetry of space group Cmce.", "Through its 6 Se, Fe shares edges with 6 Fe.", "The strongest bonds, judged by their lengths, form layers, and the shortest contact between those is Se–Se at 3.51 Å.", "The crystal lies 100 meV per atom above another structure of this formula, a measured one (COD 9017436) in space group Pnnm. That structure has a formation energy of −0.341 eV per atom and 16.3 Å³ per atom, and is listed with 6 atoms in its primitive cell. On its own mesh of k-points, that structure's gap is 0.8 eV in r²SCAN+rVV10 (a full calculation, which looks between those k-points, may find it up to 1 eV narrower, or closed).", "The magnetic order is undecided, since the lowest states are too close to rank with confidence.", "In its magnetic order, a distortion strains the crystal by up to 0.3% and shifts atoms by up to 0.02 Å, which is averaged out in the structure that is given. Before that averaging, Fe has 6 Se (1 at 2.40, 3 at 2.41 and 2 at 2.44 Å)."]}, "run_times": {"relaxation_and_ground_state": ["The learned potential PET-OMat, first guess at the structure, which DFT may not use (12 atoms): 10 s on 4 vCPUs (AMD EPYC).", "r²SCAN+rVV10 single point, 2 runs (12 atoms): 10 s (120 k-points, light settings) and 15 s (48 k-points, spin-polarised) on 4 vCPUs (AMD EPYC).", "r²SCAN+rVV10 single point, 29 runs (spin-polarised, light settings): from 8 s (12 atoms, 120 k-points) to 34 s (24 atoms, 60 k-points) on 16 vCPUs, summing to 8.1 min.", "r²SCAN+rVV10 relaxation, 15 runs (spin-polarised): from 18 s (12 atoms, 160 k-points, 2 steps) to 2.2 min (24 atoms, 96 k-points, 16 steps) on 16 vCPUs, summing to 15 min.", "r²SCAN+rVV10 single point, 4 runs (spin-polarised, light settings): from 45 s (24 atoms, 90 k-points) to 3.1 min (12 atoms, 112 k-points) on 16 vCPUs, summing to 6.2 min.", "r²SCAN+rVV10 single point with band energies (24 atoms, 180 k-points, bands at 150 k-points, spin-polarised): 2.4 min on 16 vCPUs (AMD EPYC).", "Together these used 8.4 vCPU-hours."]}}